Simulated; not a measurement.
{"formula": "C", "crystal": "diamond", "space_group": "Fd-3m", "property": "how much a point defect lowers the lattice thermal conductivity", "of": {"defect": "F between the atoms", "charge": 1, "unpaired_electrons": 0, "masses_amu": {"F": 19.0}, "1e20_per_cm3_as_percent_of_the_atoms": 0.056}, "series": ["Defects between the atoms in diamond, at a charge of +1, as scatterers of heat", "F between the atoms in diamond, at each charge, as a scatterer of heat", "F between the atoms in different crystals, at a charge of +1, as a scatterer of heat"], "method": {"programs": "VASP 6.6.1 for the forces, phono3py 4.13 for three-phonon scattering and the Boltzmann equation, FourPhonon 1.3 for four-phonon scattering, and our own scripts for the sum over the three lowest branches, isotope scattering (by Tamura's formula), relaxations, force constants and T-matrix", "steps": ["The defect's spin and starting structure were taken from a separate search of ours in VASP, among several structures. By that search's energies in r²SCAN, set against HSE06's band edges, this is its stable charge for Fermi levels from 0 to 3.39 eV above the valence-band top, in a gap of 5.3 eV.", "It was relaxed in r²SCAN in supercells of 64 and 216 sites, and from r²SCAN's structure in HSE06 and in PBEsol in 64, each at that method's own lattice constants, in a uniform background charge. Since one k-point can distort a defect in the small supercell, r²SCAN relaxed it there with 4 symmetric ones, and the force that one alone then leaves was taken out of the other two methods' relaxations. Its distances and stretching constants are given for the large supercell in r²SCAN, and for the small one in the other two.", "In each of those, force constants were calculated for the guest and its first neighbours, and for any far-moved or spin-bearing atoms and their neighbours, by moves of ±0.02 Å, with symmetry used for equivalent atoms. In r²SCAN's small supercell that was done for the nearest 17 atoms, out to about the second neighbours, and every method takes the outer ones' part from there. HSE06 and PBEsol take the change from the small supercell to the large one from r²SCAN. Further out, to about 7 Å, the change in the force constants comes from the defect's strain and the pure crystal's third-order constants.", "Each phonon's rate of scattering is the T-matrix's, which holds to all orders for one defect in an endless crystal (after Mingo and others, 2010). It's averaged over the defect's orientations, multiplied by the concentration, and added to the phonon's other rates. A rate that is given for a frequency is a weighted mean over the phonons within about 12% of it, each scaled to it as the fourth power (or within about 20% and as the square, for the pure crystal's). So near a sharp resonance it can be far from the rate at that very frequency. Mass and bonds interfere, so their separate parts don't add up to the whole. A resonance here is a frequency at which one scattering channel's phase shift rises through an odd multiple of π/2, where that channel scatters as strongly as it can. It may be sharp or very broad, and is counted only if the shift goes on by at least 0.1π before it falls back. The shifts are found with the crystal's spectrum smoothed over about 0.2% of its highest frequency, so a resonance that needs a sharper feature of that spectrum, such as a flat band's edge, isn't counted. In 200 tests on coarser grids of frequencies and wavevectors, 96% gave the same result within 3%. In the others the lowest resonance moved by up to 60%, or was found on only one grid.", "The pure crystal was relaxed in each method, at 0 K and with no thermal expansion. HSE06's was relaxed in r²SCAN with the hybrid's change in the forces and stress added, as found in a supercell of 64 atoms.", "Its harmonic force constants come from moving each atom by ±0.02 Å, in r²SCAN in a supercell of 216 atoms. HSE06's and PBEsol's are those, plus the method's own difference from r²SCAN in 64 atoms. Each supercell has one k-point, away from Γ, and a cutoff of 420 eV.", "Its third- and fourth-order constants were fitted to the forces in small, randomly shaken supercells, in r²SCAN and in PBEsol. HSE06 has no fit of its own. It takes r²SCAN's, with the third order multiplied by 1.06, the ratio of the two methods' cubic forces in one shaken supercell.", "The conductivity is the lattice's alone, with three-phonon, four-phonon and natural isotope scattering, and is a mean over directions unless one is named. Relaxation times were summed over a mesh of 29,791 wavevectors, except in the three lowest branches, which our own script summed over 6,000 distinct ones that crowd towards Γ. There the three- and four-phonon rates are interpolated, with the three-phonon ones near Γ calculated on meshes two and four times as fine. For longer waves than were calculated, both are taken to fall as the square of the frequency. What the full solution of the Boltzmann equation adds to the relaxation times' result was taken from a mesh of 9,261 wavevectors, and the tunnelling between branches was added."], "known_error": "This method missed our pass mark against measurements at 300 K. For 11 impurities that give few free carriers, r²SCAN's added thermal resistivity is typically off by a factor of 1.6, either way, where the mark was 1.5. The worst three are off by 2.5 to 3, and the conductivity itself typically by 22%. Of 21 pairs of their samples that differ clearly, 15 are in the right order. A twelfth impurity gave no result. No interstitial is in that check. It's much worse for dopants that give free carriers. For five in Si, 3C-SiC and GaN, the measured added resistivity is typically four times r²SCAN's, and can be far more, probably because the carriers' own scattering is left out. So these values aren't those of a crystal with that many free carriers. The change in the force constants is cut off beyond the nearest atoms, in every method alike. Against r²SCAN's own forces for a frozen sound wave, on ten dopants, that put the bonds' part of the scattering off by about 10% in the middle of the acoustic band, and by a typical factor of 1.5 (2.7 at worst) at the lowest frequencies tested, either way. Against published calculations of 12 defects, r²SCAN's added resistivity is within 40% for nine. For three shallow dopants it's about two to four times smaller than theirs, which we haven't explained."}, "results": {"r²SCAN": {"mean_conductivity_at_300_K_without_free_carriers_W_per_m_K": {"pure": 2250, "1e17 per cm³": 2240, "1e18 per cm³": 2180, "1e19 per cm³": 1750, "1e20 per cm³": 840, "1e21 per cm³": 294}, "defects_per_cm3_that_lower_it_by": {"a tenth": 3.5e+18, "half": 4.7e+19}, "with_1e20_defects_per_cm3": {"fall_at_300_K_percent": 63, "added_thermal_resistivity_at_300_K_m_K_per_kW": 0.75, "conductivity_at_300_K_with_part_of_the_scattering_W_per_m_K": {"the change of the bonds alone, as if the guest had no mass": 783}, "other_conductivities_W_per_m_K": {"at 200 K": {"pure": 4770, "with_defects": 1550}, "at 400 K": {"pure": 1540, "with_defects": 661}, "at 600 K": {"pure": 964, "with_defects": 518}, "with boundaries that limit free paths to 20 nm, at 300 K": {"pure": 77.9, "with_defects": 66.4}, "with boundaries that limit free paths to 100 nm, at 300 K": {"pure": 314, "with_defects": 199}, "with boundaries that limit free paths to 1000 nm, at 300 K": {"pure": 1220, "with_defects": 464}}, "below_which_half_of_the_heat_is_carried_by_relaxation_times_at_300_K": {"frequency_THz": {"pure": 14}, "free_path_nm": {"pure": 500}}, "mean_scattering_rates_of_phonons_at_300_K_per_ns": {"4 THz": {"by_the_defects": 0.21, "by_their_bonds_alone": 1.1, "in_the_pure_crystal": 4.3}, "6 THz": {"by_the_defects": 1.0, "by_their_bonds_alone": 240, "in_the_pure_crystal": 8.7}, "8 THz": {"by_the_defects": 5.9, "by_their_bonds_alone": 11, "in_the_pure_crystal": 13}, "12 THz": {"by_the_defects": 93, "by_their_bonds_alone": 20, "in_the_pure_crystal": 19}, "16 THz": {"by_the_defects": 63, "by_their_bonds_alone": 76, "in_the_pure_crystal": 21}, "24 THz": {"by_the_defects": 85, "by_their_bonds_alone": 93, "in_the_pure_crystal": 40}}}, "the_guest's_neighbours": [{"to": "2 C", "distance_Å": 1.34, "stretching_constant_eV_per_Å2": 27.6}, {"to": "2 C", "distance_Å": 1.91, "stretching_constant_eV_per_Å2": 15.9}], "principal_stiffnesses_against_moving_that_atom_alone_eV_per_Å2": {"F": [5.2, 23.0, 96.1]}}, "HSE06": {"mean_conductivity_at_300_K_without_free_carriers_W_per_m_K": {"pure": 2510, "1e17 per cm³": 2500, "1e18 per cm³": 2430, "1e19 per cm³": 1960, "1e20 per cm³": 958, "1e21 per cm³": 338}, "defects_per_cm3_that_lower_it_by": {"a tenth": 3.5e+18, "half": 4.9e+19}, "with_1e20_defects_per_cm3": {"fall_at_300_K_percent": 62, "added_thermal_resistivity_at_300_K_m_K_per_kW": 0.65, "conductivity_at_300_K_with_part_of_the_scattering_W_per_m_K": {"the change of the bonds alone, as if the guest had no mass": 888}, "other_conductivities_W_per_m_K": {"at 200 K": {"pure": 5440, "with_defects": 1780}, "at 400 K": {"pure": 1700, "with_defects": 744}, "at 600 K": {"pure": 1060, "with_defects": 580}, "with boundaries that limit free paths to 20 nm, at 300 K": {"pure": 79.3, "with_defects": 68.2}, "with boundaries that limit free paths to 100 nm, at 300 K": {"pure": 323, "with_defects": 208}, "with boundaries that limit free paths to 1000 nm, at 300 K": {"pure": 1300, "with_defects": 498}}, "below_which_half_of_the_heat_is_carried_by_relaxation_times_at_300_K": {"frequency_THz": {"pure": 14}, "free_path_nm": {"pure": 580}}, "mean_scattering_rates_of_phonons_at_300_K_per_ns": {"4 THz": {"by_the_defects": 0.18, "by_their_bonds_alone": 1.2, "in_the_pure_crystal": 3.3}, "6 THz": {"by_the_defects": 0.93, "by_their_bonds_alone": 170, "in_the_pure_crystal": 6.9}, "8 THz": {"by_the_defects": 5.1, "by_their_bonds_alone": 9.3, "in_the_pure_crystal": 11}, "12 THz": {"by_the_defects": 100, "by_their_bonds_alone": 18, "in_the_pure_crystal": 17}, "16 THz": {"by_the_defects": 60, "by_their_bonds_alone": 71, "in_the_pure_crystal": 19}, "24 THz": {"by_the_defects": 81, "by_their_bonds_alone": 88, "in_the_pure_crystal": 38}}}, "the_guest's_neighbours": [{"to": "2 C", "distance_Å": 1.32, "stretching_constant_eV_per_Å2": 32.8}, {"to": "2 C", "distance_Å": 1.89, "stretching_constant_eV_per_Å2": 16.8}], "principal_stiffnesses_against_moving_that_atom_alone_eV_per_Å2": {"F": [5.2, 23.9, 103]}}, "PBEsol": {"mean_conductivity_at_300_K_without_free_carriers_W_per_m_K": {"pure": 2220, "1e17 per cm³": 2210, "1e18 per cm³": 2150, "1e19 per cm³": 1740, "1e20 per cm³": 849, "1e21 per cm³": 296}, "defects_per_cm3_that_lower_it_by": {"a tenth": 3.6e+18, "half": 5e+19}, "with_1e20_defects_per_cm3": {"fall_at_300_K_percent": 62, "added_thermal_resistivity_at_300_K_m_K_per_kW": 0.73, "conductivity_at_300_K_with_part_of_the_scattering_W_per_m_K": {"the change of the bonds alone, as if the guest had no mass": 793}, "other_conductivities_W_per_m_K": {"at 200 K": {"pure": 4770, "with_defects": 1570}, "at 400 K": {"pure": 1510, "with_defects": 665}, "at 600 K": {"pure": 934, "with_defects": 516}, "with boundaries that limit free paths to 20 nm, at 300 K": {"pure": 79.5, "with_defects": 67.8}, "with boundaries that limit free paths to 100 nm, at 300 K": {"pure": 319, "with_defects": 202}, "with boundaries that limit free paths to 1000 nm, at 300 K": {"pure": 1210, "with_defects": 468}}, "below_which_half_of_the_heat_is_carried_by_relaxation_times_at_300_K": {"frequency_THz": {"pure": 14}, "free_path_nm": {"pure": 490}}, "mean_scattering_rates_of_phonons_at_300_K_per_ns": {"4 THz": {"by_the_defects": 0.22, "by_their_bonds_alone": 0.68, "in_the_pure_crystal": 4.1}, "6 THz": {"by_the_defects": 1.1, "by_their_bonds_alone": 240, "in_the_pure_crystal": 8.2}, "8 THz": {"by_the_defects": 5.7, "by_their_bonds_alone": 15, "in_the_pure_crystal": 13}, "12 THz": {"by_the_defects": 96, "by_their_bonds_alone": 21, "in_the_pure_crystal": 19}, "16 THz": {"by_the_defects": 72, "by_their_bonds_alone": 80, "in_the_pure_crystal": 22}, "24 THz": {"by_the_defects": 83, "by_their_bonds_alone": 88, "in_the_pure_crystal": 42}}}, "the_guest's_neighbours": [{"to": "2 C", "distance_Å": 1.34, "stretching_constant_eV_per_Å2": 28.5}, {"to": "2 C", "distance_Å": 1.89, "stretching_constant_eV_per_Å2": 16.1}], "principal_stiffnesses_against_moving_that_atom_alone_eV_per_Å2": {"F": [5.0, 23.3, 91.1]}}}, "structure": {"host": {"cell_in_Å": {"r²SCAN": {"a": 3.561}, "HSE06": {"a": 3.543}, "PBEsol": {"a": 3.555}}, "sites_in_r²SCAN": [["C", "8a", 0.125, 0.125, 0.125]], "origin_choice": 2, "starting_structure": "a measured one from the Crystallography Open Database"}, "the_guest's_place_in_r²SCAN_as_fractions_of_the_cell": [0.924, 0.0, 0.076], "nearby_atoms_in_r²SCAN_in_Å_from_the_guest_with_x_along_a_and_y_in_the_plane_of_a_and_b": [["F", 0.0, 0.0, 0.0], ["C", 1.02, 0.74, 0.45], ["C", -0.45, -0.74, -1.02], ["C", -1.2, -1.49, 0.09], ["C", -0.09, 1.49, 1.2], ["C", 1.72, -0.38, 1.15], ["C", -1.15, 0.38, -1.72], ["C", -1.03, 0.46, 1.96], ["C", -1.96, -0.46, 1.03], ["C", 0.69, -1.4, -1.68], ["C", 1.68, 1.4, -0.69], ["C", 0.72, -1.3, 1.94], ["C", -1.94, 1.3, -0.72], ["C", -0.19, -2.23, 1.02], ["C", -1.02, 2.23, 0.19]]}, "notes": {"on all the methods": ["These values are for this defect alone, spread at random, with no clusters or precipitates. The higher concentrations may be far more than the crystal can dissolve.", "A charged defect comes with free carriers or with other defects that balance its charge, and their own scattering is left out, as is any heat that carriers conduct. For a shallow dopant, the free carriers can scatter more than the dopant does.", "Spin–orbit coupling is left out.", "In r²SCAN, the added resistivity at 1e20 per cm³ changes by 0.33% without the finest mesh of wavevectors, by relaxation times, and by under 0.1% if the second neighbours' own force constants come from the strain alone.", "In the small supercell, one k-point leaves a force of up to 0.36 eV/Å in r²SCAN on the structure that was relaxed with several. So the defect feels its periodic images strongly there, and the other methods' differences from r²SCAN are less sure.", "The pure crystal's own force constants and scattering rates were calculated once beforehand, in 65 core-hours, which the runs below leave out.", "VASP prints its BRMIX warning once in a charged cell's first, rough run, since that starts from neutral atoms' density. That one is harmless."], "on r²SCAN": ["The guest is held so loosely that it would move by 0.28 Å (root mean square) along its softest direction at 300 K, against 0.03 Å in the pure crystal. Harmonic force constants describe that poorly, so these values are rough.", "Left free, it lost some of the symmetry of r²SCAN's structure in the small supercell, but gained under 1 meV by that. The single k-point lacks that symmetry too and is the likely cause, so it was relaxed again with the symmetry held, and that is the structure used."], "on HSE06": ["The guest is held so loosely that it would move by 0.29 Å (root mean square) along its softest direction at 300 K, against 0.03 Å in the pure crystal. Harmonic force constants describe that poorly, so these values are rough.", "Left free, it lost some of the symmetry of r²SCAN's structure in the small supercell, but gained under 1 meV by that. The single k-point lacks that symmetry too and is the likely cause, so it was relaxed again with the symmetry held, and that is the structure used."], "on PBEsol": ["The guest is held so loosely that it would move by 0.26 Å (root mean square) along its softest direction at 300 K, against 0.03 Å in the pure crystal. Harmonic force constants describe that poorly, so these values are rough.", "Left free, it lost some of the symmetry of r²SCAN's structure in the small supercell, but gained under 1 meV by that. The single k-point lacks that symmetry too and is the likely cause, so it was relaxed again with the symmetry held, and that is the structure used."]}, "run_times": ["r²SCAN relaxation in VASP, 2 runs (65 atoms): 216 to 301 s each on 32 vCPUs (AMD EPYC).", "r²SCAN relaxation in VASP, 3 runs (65 to 217 atoms): 53 to 717 s each on 16 vCPUs (AMD EPYC, Intel Xeon).", "r²SCAN force constants in VASP, 4 runs (65 to 217 atoms): 648 to 1,672 s each on 16 vCPUs (AMD EPYC, Intel Xeon).", "the change in the force constants, and the supercell's stability, 4 runs: 2 s each on 4 vCPUs (AMD EPYC, Intel Xeon).", "the change in the force constants, matched between the supercells, 3 runs: 1 to 2 s each on 4 vCPUs (AMD EPYC).", "the T-matrix, and the Boltzmann equation in phono3py, 3 runs: 257 to 378 s each on 16 vCPUs (AMD EPYC, Intel Xeon).", "the scattering's phase shifts, for any resonances, 3 runs: 58 to 103 s each on 16 vCPUs (AMD EPYC).", "HSE06 relaxation in VASP, 2 runs (65 atoms): 148 to 188 s each on 16 vCPUs (AMD EPYC, Intel Xeon).", "HSE06 force constants in VASP (65 atoms): 1,243 s on 16 vCPUs (AMD EPYC).", "PBEsol relaxation in VASP, 2 runs (65 atoms): 30 to 51 s each on 16 vCPUs (AMD EPYC).", "PBEsol force constants in VASP (65 atoms): 165 s on 16 vCPUs (AMD EPYC)."]}